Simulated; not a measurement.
{"formula": "WSi2", "space_group": "I4/mmm", "property": "dilute substitutional solute", "of": {"solute": "Rh"}, "method": {"name": "r²SCAN supercell, relaxed in a fixed cell and corrected for its strain", "program": "dft", "known_error": "In pure non-magnetic metals, plain r²SCAN missed 22 measured heats of solution by 0.13 eV on average and up to 0.5, 32 changes of volume by 0.6 Å³ and up to 3.8, with transition metals' the worst, and 18 bindings with a vacancy by 0.07 eV and up to 0.2, and all three heats at saturation were 0.3 to 0.7 eV too high; no compound was checked."}, "notes": ["One atom of Rh took the place of one of W or Si in a supercell of 60 atoms that repeats every 10.2 Å, and the atoms were relaxed in the fixed cell. Each of two unlike sites was calculated.", "No site between the atoms was calculated. Each relaxation kept its starting symmetry, so a lower form with less would have been missed. Zero-point motion and the entropy of vibrations are left out.", "The values leave out spin–orbit coupling."], "caution": "Some of these results are doubtful; see the notes after them.", "values": {"replaces": "W", "heat_of_solution_from_its_element_eV": -0.02, "chemical_potential_of_the_replaced_atom_for_that_heat_from_its_element_eV": -0.94, "heat_of_solution_at_saturation_eV": 1.71, "change_of_volume_Å3_per_solute_atom": -0.3, "strongest_binding_with_a_neighbouring_vacancy_eV": null}, "structure": {"cell": {"a": 3.212, "c": 7.803}, "sites": [["W", "2a", 0, 0, 0], ["Si", "4e", 0, 0, 0.3349]], "relaxed_in": "r²SCAN", "starting_structure": "a measured one from the Crystallography Open Database"}, "ground_state": {"method": "r²SCAN", "program": "dft", "energy_above_hull_meV_per_atom": 0, "magnetic_order": "none"}, "notes_on_the_results": {"notes": ["With a vacancy of Si at 2.61 Å, a check fails. The electrons or holes that it frees crowd the bands of so small a supercell, which can make its energy far too high. So any figure below for the binding energy is only as calculated, and doesn't count as a value.", "Its heat of solution on W is −0.02 eV, counted from fcc Rh (space group Fm-3m). That is for the growth of the host that favours the solute most, with a chemical potential, counted from the element at 0 K, of −0.94 eV for W, in equilibrium with elemental Si. It would be 1.88 eV on Si, in the growth that favours each. So those differences aren't site preferences. In a growth in which the host is poorest in W, the Rh prefers the site of W to that of Si by 2.35 eV. In a growth in which the host is poorest in Si, the Rh prefers the site of W to that of Si by 0.98 eV. At saturation the heat on W is 1.71 eV, with chemical potentials, counted from the elements at 0 K, of −1.72 eV for Rh and −0.94 eV for W, in equilibrium with elemental Si and solid Rh₃Si₄ from the Materials Project. The higher that is, the less dissolves.", "Relaxing moves the nearest atoms: 10 Si by 0.01 Å outwards on average. By the cell's stress and the host's bulk modulus, each atom of Rh would shrink the crystal by 0.3 Å³, or 2% of a mean atom's volume. The Rh has next to no moment.", "Its binding energy with a vacancy of Si at 2.61 Å is 1.51 eV, so they attract. There the Rh, which is on W, moves 0.11 Å away from the empty site. With other neighbours it is 1.27 eV for Si at 2.61 Å and 0.11 eV for W at 3.21 Å. Each is counted from the solute and the vacancy in cells of their own, with every cell corrected for its strain. A lone vacancy takes 2.21 eV on W and 2.37 eV on Si, in the growth for which the heat of solution is given.", "The remaining notes are on the crystal's structure and ground state.", "Learned potentials relaxed some other structures of this formula and put them higher, and DFT didn't calculate them, so one may still be lower."]}, "run_times": {"this_property": ["Choice of a supercell: 3 s on 16 vCPUs (AMD EPYC).", "r²SCAN single point (3 atoms, 4,000 k-points): 46 s on 4 vCPUs (Intel Xeon 6975P-C).", "r²SCAN single point, 19 runs: from 13 s (3 atoms, 4,000 k-points) to 4.0 min (59 atoms, 200 k-points) on 16 vCPUs (AMD EPYC), summing to 22 min.", "r²SCAN relaxation in a fixed cell, 14 runs (3×3×3 k-mesh): from 17 s (60 atoms, 5 steps) to 77 s (59 atoms, 7 steps) on 16 vCPUs (AMD EPYC), summing to 8.2 min.", "Together these used 8.1 vCPU-hours.", "Its runs, timed or not, include those on the perfect crystal, but not any shared ones behind its elements' energies and its competing phases."]}}